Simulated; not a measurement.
{"formula": "ScPd2Au6", "space_group": "C2/m", "property": "electric field gradients and quadrupole couplings", "method": {"name": "r²SCAN", "program": "our DFT code", "known_error": "These runs use's own PAW data, which differ from the ground state's."}, "notes": ["The gradients are for atoms at rest. Vzz is the tensor's principal value of largest size. A coupling is the size of eQVzz/h, for the isotope's tabulated quadrupole moment Q (Stone, IAEA, INDC(NDS)-0833, 2021). A site's number counts its element's sites in the structure's order.", "Spin–orbit coupling is left out, which can move the gradients at and beside Au. In our tests it moved some heavy elements' by next to nothing, and Bi's in Bi₂Se₃ by over half."], "caution": "Some of these results are doubtful; see the notes after them.", "values": {"sites": {"Sc": {"Vzz_1e21_V_per_m2": 0.81, "asymmetry": 0.61, "isotope": "45Sc", "quadrupole_coupling_size_MHz": 4.29, "highest_NQR_line_MHz": 0.884}, "Pd": {"Vzz_1e21_V_per_m2": -4.07, "asymmetry": 0.2, "isotope": "105Pd", "quadrupole_coupling_size_MHz": 65.0, "highest_NQR_line_MHz": 19.3}, "Au1": {"Vzz_1e21_V_per_m2": 5.66, "asymmetry": 0.14, "Vzz_axis": "along its bonds to Au and Sc", "isotope": "197Au", "quadrupole_coupling_size_MHz": 74.8, "highest_NQR_line_MHz": 37.5}, "Au2": {"Vzz_1e21_V_per_m2": 4.49, "asymmetry": 0.77, "Vzz_axis": "along its bonds to Pd and Sc", "isotope": "197Au", "quadrupole_coupling_size_MHz": 59.3, "highest_NQR_line_MHz": 32.4}, "Au3": {"Vzz_1e21_V_per_m2": -14.1, "asymmetry": 0.28, "Vzz_axis": "at 89° to its shortest bond (to Sc)", "isotope": "197Au", "quadrupole_coupling_size_MHz": 187, "highest_NQR_line_MHz": 94.8}}}, "structure": {"cell": {"a": 12.359, "b": 3.998, "c": 6.551, "beta": 108.54}, "sites": [["Sc", "2a", 0, 0, 0], ["Pd", "4i", 0.4479, 0, 0.6753], ["Au", "4i", 0.1084, 0, 0.6673], ["Au", "4i", 0.2218, 0, 0.3358], ["Au", "4i", 0.3359, 0, 0.9939]], "relaxed_in": "r²SCAN", "starting_structure": "a calculated one from the Alexandria database"}, "ground_state": {"method": "r²SCAN", "program": "our DFT code", "energy_above_hull_meV_per_atom": 5, "magnetic_order": "none"}, "notes_on_the_results": {"notes": ["By Löwdin's projections in our DFT code, Au1's d orbitals hold 9.73 electrons, and dxy + dx²−y² − (dxz + dyz)/2 − dz² is +0.03, with z along the axis of Vzz; Au2's d orbitals hold 9.73 electrons, and dxy + dx²−y² − (dxz + dyz)/2 − dz² is +0.03, with z along the axis of Vzz; Au3's d orbitals hold 9.71 electrons, and dxy + dx²−y² − (dxz + dyz)/2 − dz² is −0.02, with z along the axis of Vzz. These counts move charge from anions to cations, so they compare only between sites with like neighbours, and to about 0.03 electron. A positive imbalance makes Vzz more positive, but uneven p orbitals, which aren't counted, often outweigh it.", "The gradient at Pd is what is left of large parts that cancel. In our repeats of gradients over 0.3 × 10²¹ V/m² that passed our other checks, our DFT code's and VASP's sizes differed by over a quarter at 3 of 36 sites of Pd.", "The gradient at Au1, Au2 and Au3 is less sure than the known error says. Those of linear gold(I) were 11 to 38% too small, and those of square-planar gold(III) up to 1.9 mm/s off, most of all where the measured one is near zero.", "At Sc and Pd, a coarser mesh of k-points may change the gradient by up to a quarter, or by 0.04 × 10²¹ V/m² where it is small."]}, "run_times": {"this_property": ["Our DFT code, r²SCAN single point with electric field gradients (9 atoms, 3,087 k-points): 1.9 min on 16 vCPUs (Intel Xeon).", "Our DFT code, r²SCAN single point with electric field gradients on a coarser k-mesh as a check (9 atoms, 1,280 k-points): 2.9 min on 4 vCPUs (Intel Xeon).", "Our DFT code, r²SCAN single point (9 atoms, 640 k-points): 17 s on 16 vCPUs (AMD EPYC).", "Together these used 47 vCPU-minutes."]}}